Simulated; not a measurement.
{"formula": "La4Ga3Al", "space_group": "Pmm2", "property": "relaxed structure and formation energy", "method": {"name": "r²SCAN", "program": "dft", "known_error": "On alloys and other crystals with few anions or none in our tests, it missed measured formation enthalpies by 0.05 eV per atom and volumes by 1.5% on average. Its competing phases and elements may have used any of our builds. Put on one zero, their energies agreed within 0.13 meV per atom in nine of ten, but about one magnetic run in fifty ended in another state."}, "notes": ["A learned potential took the relaxation's first steps, and DFT finished it. No distortion of lower symmetry was looked for, except any that an order of spins or orbitals brings, so the crystal may be unstable against one.", "The states at the Fermi level are averaged over about 0.1 eV.", "A label such as La1 counts that element's sites, in the structure's order.", "The formation energy is relative to double hcp La, α-Ga and fcc Al.", "Our list of phases has no other structure of this formula, so none was compared."], "structure": {"cell": {"a": 4.271, "b": 4.624, "c": 11.52}, "sites": [["La", "1a", 0, 0, 0], ["La", "1b", 0, 0.5, 0.4933], ["La", "1c", 0.5, 0, 0.7149], ["La", "1d", 0.5, 0.5, 0.2182], ["Ga", "1a", 0, 0, 0.2909], ["Ga", "1b", 0, 0.5, 0.7858], ["Ga", "1c", 0.5, 0, 0.4233], ["Al", "1d", 0.5, 0.5, 0.9182]], "relaxed_in": "r²SCAN", "before_relaxation": {"source": "a calculated one from the Alexandria database", "space_group": "Pmm2", "cell": {"a": 4.277, "b": 4.575, "c": 11.56}, "sites": [["La", "1a", 0, 0, 0], ["La", "1b", 0, 0.5, 0.4963], ["La", "1c", 0.5, 0, 0.7119], ["La", "1d", 0.5, 0.5, 0.217], ["Ga", "1a", 0, 0, 0.2892], ["Ga", "1b", 0, 0.5, 0.7866], ["Ga", "1c", 0.5, 0, 0.4241], ["Al", "1d", 0.5, 0.5, 0.9194]]}}, "values": {"formation_energy_eV_per_atom": -0.626, "energy_above_hull_meV_per_atom": 8, "cohesive_energy_eV_per_atom": 4.1, "band_gap_eV": 0.0, "states_at_fermi_level_per_eV_per_atom": 0.56, "unenhanced_sommerfeld_coefficient_mJ_per_K2_per_mol_of_atoms": 1.31, "density_g_per_cm3": 5.78, "volume_Å3_per_atom": 28.44, "magnetic_order": "antiferromagnetic", "kind_of_order_is_decided_in_this_method": false, "net_moment_μB_per_formula_unit": 0.0, "dimensions_of_bonding": 3, "is_polar": true, "nearest_neighbours_Å": {"Ga–Al": 2.62, "Ga–Ga": 2.62, "La–Ga": 3.25, "La–Al": 3.29}, "neighbours": {"La1": "4 Al at 3.29 Å, 3 Ga (1 at 3.35 and 2 at 3.38 Å) and 6 La (2 at 3.92 and 4 at 4.03 Å)", "La2": "7 Ga (4 at 3.25, 2 at 3.28 and 1 at 3.37 Å) and 6 La (2 at 3.82 and 4 at 4.05 Å)", "La3": "5 Ga (4 at 3.25 and 1 at 3.36 Å), 2 Al at 3.29 Å and 6 La (2 at 3.92 and 4 at 4.05 Å)", "La4": "6 Ga (4 at 3.26 and 2 at 3.31 Å), 1 Al at 3.46 Å and 6 La (2 at 3.82 and 4 at 4.03 Å)", "Ga1 and Ga3": "2 Ga at 2.62 Å (109° apart) and 7 La at 3.25 to 3.36 Å", "Ga2": "2 Al at 2.62 Å (109° apart) and 7 La (4 at 3.25, 1 at 3.37 and 2 at 3.38 Å)", "Al": "2 Ga at 2.62 Å (109° apart) and 7 La (6 at 3.29 and 1 at 3.46 Å)"}, "lowest_mixture_of_other_formulas": [{"formula": "LaGa", "space_group": "Cmcm", "share_of_atoms": 0.75, "formation_energy_eV_per_atom": -0.69, "structure_is_from": "the Materials Project"}, {"formula": "LaAl", "space_group": "Cmcm", "share_of_atoms": 0.25, "formation_energy_eV_per_atom": -0.466, "structure_is_from": "the Materials Project"}], "energy_above_that_mixture_meV_per_atom": 8}, "notes_on_the_results": {"notes": ["The hull is built from a list of measured and predicted phases of these elements, in the same method. Most of those were relaxed by a learned potential and then loosely by DFT, which in a few left the potential's cell as it was. Unlike the crystal, the competing phases and elements weren't searched for opposed orders of spins that no one atom holds, which could lower some of them.", "The relaxed crystal is itself among the listed phases, one from Alexandria.", "The magnetic order is undecided, since the lowest states are too close to rank with confidence. Each spin is spread over several atoms or lies between them. The spin density's absolute value adds up to 0.62 μB per formula unit, and the moments within atomic spheres, without their signs, to 0.08. The state that counts as parallel spins has a net moment of 0.55 μB per formula unit, though part of that state's own spin density is opposed, so that its absolute value adds up to 0.72. DFT often gives a metal weak moments that the real one lacks, so this one's may not be real.", "Another opposed order of its spins, which wasn't relaxed, may lie as low, and would have somewhat different moments and bands."]}, "run_times": {"relaxation_and_ground_state": ["The learned potential PET-MAD, first guess at the structure, which DFT may not use (8 atoms): 13 s on 4 vCPUs (AMD EPYC).", "r²SCAN single point, 6 runs (8 atoms): from 9 s (128 k-points, light settings) to 31 s (128 k-points, spin-polarised, light settings) on 4 vCPUs (AMD EPYC), summing to 2.2 min.", "r²SCAN single point, 5 runs (spin-polarised): from 24 s (8 atoms, 384 k-points) to 47 s (16 atoms, 64 k-points, light settings) on 16 vCPUs, summing to 2.8 min.", "r²SCAN relaxation, 2 runs (8 atoms): 7 s (168 k-points, 5 steps) and 33 s (196 k-points, spin-polarised, 6 steps) on 16 vCPUs (AMD EPYC).", "r²SCAN single point, 20 runs (spin-polarised): from 42 s (16 atoms, 40 k-points, light settings) to 14 min (16 atoms, 240 k-points) on 4 vCPUs (Intel Xeon), summing to 54 min.", "r²SCAN single point (16 atoms, 440 k-points, spin-polarised): 3.1 min on 16 vCPUs (Intel Xeon).", "r²SCAN single point, 5 runs (16 atoms, spin-polarised): from 7.1 min (192 k-points) to 26 min (440 k-points) on 4 vCPUs (Intel Xeon), summing to 91 min.", "r²SCAN single point with band energies (16 atoms, 240 k-points, bands at 105 k-points, spin-polarised): 14 min on 4 vCPUs (Intel Xeon).", "Together these used 13 vCPU-hours."]}}